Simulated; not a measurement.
{"formula": "TiRh", "space_group": "P4/mmm", "property": "the elastic constants, and the bulk, shear and Young's moduli, in a hybrid", "method": {"name": "small strains in a hybrid, starting from the crystal as relaxed in PBE0", "program": "dft", "run_in": "PBE0", "as_run": ["There are no reliable elastic constants in PBE0. The different strains' stresses disagree too much to give reliable elastic constants."], "in_general": "The crystal is strained slightly along each independent direction, in the hybrid that relaxed it and its own magnetic order. Each cell's atoms are relaxed on a coarse k-mesh, and r²SCAN's change of stress on a fine one corrects for that, except in a magnetic or correlated insulator, or where a strain nearly closes r²SCAN's gap. The moduli are Hill's means at 0 K. The DFT code relaxes the crystal and each strained cell's atoms, and gives the stresses. Our own scripts combine them and fit the constants.", "caveats": ["Those differ slightly, which adds to the error of any difference between the runs, and can by itself fail a check."]}, "caution": "Some of these results are doubtful; see the notes after them.", "values": {"bulk_modulus_in_GPa": null, "shear_modulus_in_GPa": null, "Young's_modulus_in_GPa": null}, "structure": {"cell": {"a": 2.918, "c": 3.434}, "sites": [["Ti", "1a", 0, 0, 0], ["Rh", "1d", 0.5, 0.5, 0.5]], "relaxed_in": "PBE0", "starting_structure": "a calculated one from the Materials Project"}, "notes_on_the_results": {"notes": ["There are no reliable elastic constants in PBE0. The different strains' stresses disagree too much to give reliable elastic constants.", "A linear fit to the stresses all the same gives, in GPa, C₁₁ = 194, C₁₂ = 286, C₁₃ = 97.5, C₃₃ = 314, C₄₄ = 52.4, C₆₆ = 59.0 (atoms relaxed under strains of about 2%, x along a and y in the plane of a and b). By those the crystal would be mechanically unstable. These numbers may be far off, and don't count as results."]}, "run_times": {"this_calculation": ["r²SCAN relaxation in a fixed cell for the elastic constants, 5 runs (4 atoms, 6,875 k-points, spin-polarised, 1 step): 16 s to 2.1 min each on 16 vCPUs (AMD EPYC), summing to 4.7 min.", "PBE0 relaxation in a fixed cell for the elastic constants, 5 runs (4 atoms, 432 k-points, spin-polarised): from 2.9 min to 14 min (both of those: 1 step) on 16 vCPUs, summing to 43 min.", "r²SCAN single point for the elastic constants, 18 runs (4 atoms, spin-polarised): from 8 s (432 k-points) to 22 s (1,014 k-points) on 4 vCPUs (Intel Xeon), summing to 4.3 min.", "r²SCAN single point for the elastic constants, 8 runs (4 atoms, 6,875 k-points, spin-polarised): 23 to 75 s each on 16 vCPUs, summing to 5.6 min.", "PBE0 single point for the elastic constants, 4 runs (4 atoms, 1,014 k-points, spin-polarised): 11 to 38 min each on 16 vCPUs (AMD EPYC), summing to 81 min.", "Together these used 36 vCPU-hours."]}}